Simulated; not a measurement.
{"formula": "MnGaF5", "space_group": "C2/c", "property": "phonon spectrum", "method": {"name": "harmonic phonons by finite displacements in r²SCAN+U", "program": "The DFT code for the forces and phonopy 4.13 for the interpolation, with our own scripts for the force constants and sums", "known_error": "In our tests of r²SCAN on magnetic insulators, mostly with a U, the highest optical frequency at Γ, without any longitudinal shift, was typically 1% from the measured one and at worst 35% (17 crystals), and the entropy, which lacks the spins' part, up to 22% too low (4)."}, "notes": ["The force constants are from frozen waves at 6 distinct wavevectors, on a superlattice that is at least 10 Å across.", "The LO–TO splitting is from Born charges and ε∞ found by perturbation theory with PBEsol+U, on the crystal as relaxed in PBEsol+U, with a U of 3.9 eV on Mn, so the longitudinal modes and the highest frequency are less sure than the rest.", "The optical frequencies at Γ are without the shift of the longitudinal modes.", "The sums over the modes are given whether or not the crystal survives to each temperature, and leave out anharmonicity, thermal expansion and the spins' part.", "An instability between the calculated wavevectors could be missed, as could a weak one to a uniform strain.", "The Debye temperature is that of a Debye spectrum with the same mean frequency, and can lie far from the usual one, which rests on the sound waves.", "The dispersion's lines are in the reciprocal axes of the conventional cell, and run from Γ up to the wave that doubles the primitive cell. A point with * is interpolated, which is least sure for the lowest branches, and can make a real mode imaginary. At ζ = 0 the longitudinal modes have their shift for that direction.", "Wavevectors q are in the reciprocal axes of the conventional cell.", "The remaining notes are on the crystal's structure and ground state.", "In our tests on five chlorides and bromides, the gap in r²SCAN with a U was up to 1.5 eV too narrow. We have tested no fluoride, whose gap may be several eV too narrow.", "r²SCAN+U can choose the wrong magnetic order, or give one to a crystal that really has none."], "caution": "Some of these results are doubtful; see the notes after them.", "values": {"has_imaginary_modes": null, "highest_frequency_cm-1": 679, "optical_frequencies_at_gamma_cm-1": [38, 55, 82, 100, 116, 135, 144, 151, 158, 164, 166, 170, 176, 187, 213, 217, 228, 233, 242, 247, 258, 263, 264, 270, 284, 298, 311, 323, 374, 427, 436, 466, 472, 493, 545, 579, 593, 595, 633], "highest_longitudinal_frequency_at_gamma_cm-1": 679, "frequencies_at_zone_boundary_cm-1": {"q = (1/2, 1/2, 0)": [7, 62, 73, 86, 93, 109, 118, 120, 130, 138, 140, 152, 158, 163, 172, 196, 198, 207, 209, 210, 217, 227, 240, 249, 280, 286, 294, 297, 313, 314, 333, 371, 391, 423, 490, 505, 526, 553, 575, 605, 624, 632], "q = (1/2, 1/2, 1/2)": [55, 74, 88, 91, 92, 107, 112, 124, 128, 132, 139, 148, 154, 158, 183, 188, 196, 206, 213, 219, 242, 242, 245, 257, 263, 266, 285, 295, 319, 326, 336, 343, 402, 439, 481, 494, 534, 539, 589, 598, 623, 630], "q = (0, 0, 1/2)": [56, 56, 71, 71, 85, 85, 105, 105, 128, 128, 130, 130, 157, 157, 188, 188, 209, 209, 229, 229, 249, 249, 255, 255, 272, 272, 289, 289, 311, 311, 351, 351, 437, 437, 490, 490, 505, 505, 600, 600, 630, 630], "q = (1, 0, 0)": [58, 58, 61, 84, 90, 96, 116, 121, 127, 149, 156, 160, 162, 163, 166, 179, 198, 215, 222, 224, 224, 239, 243, 244, 257, 259, 271, 275, 304, 322, 379, 382, 436, 470, 472, 499, 518, 546, 577, 589, 598, 631], "q = (1, 0, 1/2)": [73, 73, 83, 83, 104, 104, 116, 116, 139, 139, 152, 152, 156, 156, 191, 191, 202, 202, 212, 212, 235, 235, 249, 249, 252, 252, 285, 285, 336, 336, 342, 342, 461, 461, 477, 477, 522, 522, 588, 588, 626, 626]}, "dispersion_cm-1": {"(ζ, 0, 0)": {"ζ = 0": [0, 0, 0, 38, 55, 82, 100, 116, 135, 144, 151, 158, 164, 166, 170, 176, 187, 213, 218, 228, 242, 247, 258, 258, 263, 270, 284, 296, 298, 311, 323, 374, 427, 436, 466, 473, 493, 546, 593, 595, 633, 679], "ζ = 1/2*": [38, 41, 45, 82, 85, 93, 99, 118, 146, 147, 150, 155, 157, 167, 168, 171, 191, 205, 218, 219, 235, 244, 250, 257, 259, 263, 270, 298, 318, 325, 333, 373, 437, 461, 465, 473, 519, 546, 575, 595, 627, 648], "ζ = 1": [58, 58, 61, 84, 90, 96, 116, 121, 127, 149, 156, 160, 162, 163, 166, 179, 198, 215, 222, 224, 224, 239, 243, 244, 257, 259, 271, 275, 304, 322, 379, 382, 436, 470, 472, 499, 518, 546, 577, 589, 598, 631]}, "(0, ζ, 0)": {"ζ = 0": [0, 0, 0, 38, 55, 82, 100, 116, 135, 144, 158, 164, 166, 170, 176, 187, 203, 217, 228, 233, 236, 242, 255, 258, 264, 264, 270, 284, 311, 313, 323, 388, 427, 436, 466, 472, 545, 557, 579, 595, 611, 633], "ζ = 1/2*": [48, 61, 64, 83, 88, 100, 115, 125, 130, 138, 145, 154, 157, 168, 169, 194, 200, 206, 218, 219, 223, 233, 234, 259, 263, 265, 267, 301, 309, 323, 357, 372, 392, 442, 468, 505, 552, 557, 577, 596, 606, 628], "ζ = 1": [58, 58, 61, 84, 90, 96, 116, 121, 127, 149, 156, 160, 162, 163, 166, 179, 198, 215, 222, 224, 224, 239, 243, 244, 257, 259, 271, 275, 304, 322, 379, 382, 436, 470, 472, 499, 518, 546, 577, 589, 598, 631]}, "(0, 0, ζ)": {"ζ = 0": [0, 0, 0, 38, 55, 82, 108, 131, 135, 144, 151, 158, 164, 166, 171, 176, 198, 213, 226, 228, 242, 245, 247, 258, 263, 270, 284, 298, 311, 323, 340, 374, 427, 436, 466, 490, 493, 559, 593, 595, 620, 633], "ζ = 1/4*": [30, 46, 49, 66, 69, 79, 100, 116, 124, 143, 144, 152, 152, 166, 178, 183, 203, 212, 223, 232, 248, 249, 250, 260, 263, 270, 281, 302, 305, 319, 342, 365, 430, 440, 473, 491, 493, 539, 595, 601, 624, 633], "ζ = 1/2": [56, 56, 71, 71, 85, 85, 105, 105, 128, 128, 130, 130, 157, 157, 188, 188, 209, 209, 229, 229, 249, 249, 255, 255, 272, 272, 289, 289, 311, 311, 351, 351, 437, 437, 490, 490, 505, 505, 600, 600, 630, 630]}}, "density_of_states": {"bin_width_cm-1": 40, "percent_of_modes": [1, 7, 11, 13, 8, 12, 11, 7, 5, 2, 3, 3, 4, 4, 4, 6, 0]}, "mean_frequency_cm-1": 274, "mean_frequency_by_element_cm-1": {"Mn": 191, "Ga": 265, "F": 293}, "debye_temperature_of_the_mean_frequency_K": 526, "widest_gap_cm-1": 0, "zero_point_energy_meV_per_atom": 51.0, "vibrational_free_energy_meV_per_atom": {"50 K": 51, "100 K": 48, "200 K": 35, "298 K": 13, "600 K": -93, "1000 K": -290}, "vibrational_entropy_J_per_K_mol_atoms": {"50 K": 2.2, "100 K": 7.4, "200 K": 17.4, "298 K": 25.2, "600 K": 41.0, "1000 K": 53.4}, "isochoric_heat_capacity_J_per_K_mol_atoms": {"50 K": 4.5, "100 K": 10.8, "200 K": 17.9, "298 K": 21.0, "600 K": 23.8, "1000 K": 24.5}, "isochoric_specific_heat_at_298_K_J_per_g_K": 0.669, "mean_on_site_force_constant_N_per_m": {"Mn": 149, "Ga": 379, "F": 130}, "rms_displacement_along_one_axis_at_298_K_Å": null, "rms_displacement_along_one_axis_at_0_K_Å": null, "rms_displacement_by_axis_at_298_K_Å": null}, "structure": {"cell": {"a": 8.595, "b": 6.227, "c": 7.412, "beta": 115.75}, "sites": [["Mn", "4e", 0, 0.4628, 0.25], ["Ga", "4a", 0, 0, 0], ["F", "4e", 0, 0.086, 0.25], ["F", "8f", 0.0209, 0.2972, 0.9688], ["F", "8f", 0.2374, 0.0337, 0.6266]], "relaxed_in": "r²SCAN+U (U = 1.7 eV on Mn)", "starting_structure": "a calculated one from the Alexandria database"}, "ground_state": {"method": "r²SCAN+U", "program": "dft", "energy_above_hull_meV_per_atom": 10, "magnetic_order": "antiferromagnetic"}, "notes_on_the_results": {"notes": ["The mode of 7 cm⁻¹ at q = (1/2, 1/2, 0) is within the calculation's noise of zero, and so might be imaginary.", "The zone's boundary is listed only where a wave doubles the cell. The softest mode there has 99% of its kinetic energy on F. F moves furthest.", "The spectrum has no gap wider than 6 cm⁻¹.", "A mode at Γ or on the zone's boundary is too soft, beside the calculation's noise, to be sure of its frequency or that it's real, so the displacements are unsettled and may be far off, and the sums at 50 to 200 K are less sure than the rest.", "The forces are those of its calculated antiferromagnetic order at 0 K.", "The remaining notes are on the crystal's structure and ground state.", "Only estimates put some other structures of this formula higher, so one may still be lower. They rest on stored DFT results in the DFT code's r²SCAN+U+rVV10, shifted by a fit to the scale of the DFT code's r²SCAN+U. Only the shift depends on structures that a learned potential relaxed."]}, "run_times": {"this_property": ["r²SCAN+U single point (14 atoms, 72 k-points, spin-polarised): 33 s on 4 vCPUs (AMD EPYC).", "r²SCAN+U single point, 107 runs (spin-polarised): from 8 s (14 atoms, 72 k-points) to 27 s (28 atoms, 36 k-points) on 16 vCPUs, summing to 34 min.", "PBEsol+U single point (14 atoms, 63 k-points, spin-polarised): 15 s on 4 vCPUs (AMD EPYC).", "PBEsol+U single point (14 atoms, 245 k-points, spin-polarised): 14 s on 16 vCPUs (AMD EPYC).", "PBEsol+U relaxation (14 atoms, 63 k-points, spin-polarised, 6 steps): 14 s on 16 vCPUs (AMD EPYC).", "PBEsol+U single point with band energies, 2 runs (14 atoms, 245 k-points, spin-polarised): 16 s (bands at 20 k-points) and 20 s (bands at 106 k-points) on 16 vCPUs (AMD EPYC).", "PBEsol+U DFPT permittivity and Born charges with their ground state (14 atoms, 63 k-points, further k-points of its own for the field's response, spin-polarised): 28 s on 16 vCPUs (AMD EPYC).", "phonopy, phonon spectrum and thermal properties from given force constants (14 atoms): 6 s on 4 vCPUs (AMD EPYC).", "phonopy, phonon density of states from given force constants (14 atoms): 4 s on 4 vCPUs (AMD EPYC).", "phonopy, phonon dispersion from given force constants (14 atoms): 2 s on 4 vCPUs (AMD EPYC).", "Together these used 9.5 vCPU-hours."]}}